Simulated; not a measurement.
{"fragment": "MoCp", "formula": "MoC5H5", "abbreviations": {"Cp": "cyclopentadienyl, C5H5"}, "face": "tetragonal MoSi₂(110)", "about": "Part of a network of reactions for the thermal atomic layer deposition of MoSi2 on itself. The slab was cut from the crystal at rev-vdW-DF2's lattice (a = 3.215, c = 7.867 Å), and is 6.8 Å thick, with its lowest 50% of atoms held and Mo and Si outermost. In rev-vdW-DF2 its surface energy is 8% above that of the lowest face that was tried, (112), at chemical potentials midway between those of the film's equilibria with its two neighbouring solids. In rev-vdW-DF2's tests of this slab with Cl, CO and an adatom, a finer k-mesh than the energies' moved an energy of adsorption by up to 0.005 eV (0.2%), a wider cell (where the site was the same) by 0.007 eV (0.3%), and more held layers by 0.04 eV (2.1%), where the percentages are of those energies' mean size. The film is taken to be this form of the crystal, though it may grow in another, or be amorphous.", "method": "Plane-wave PAW DFT. rev-vdW-DF2 made the structures and vibrations, from starts that learned potentials proposed, and r²SCAN+rVV10, optB88-vdW and RPBE are single points on those structures. optB88-vdW is close kin to rev-vdW-DF2, so their agreement shows little, and RPBE has no dispersion, so it binds large fragments too weakly. A star marks what is adsorbed. Each fragment is alone in its cell on a clean face, where a film that grows is crowded and rough. Energies are electronic, with no zero-point energy unless they say so. The slab is Mo28Si56, with its lowest 42 atoms held, in a cell of 1.25 nm² by 25 Å, with a dipole correction. Its k-mesh is 2×2 shifted for structures and 3×3 for energies, which are extrapolated from a Gaussian smearing of 0.2 eV. Each energy had a search for lower electronic states. rev-vdW-DF2's also tested for a magnet, and the other methods have spin only where it found one. Free molecules and solids were relaxed in rev-vdW-DF2 too, in cells and meshes of their own, and each method has one cutoff for them and the slab. Atoms count as bonded within 1.22 times the sum of their covalent radii plus 0.1 Å, and hollows of different stacking aren't told apart. Wavenumbers are with the slab held still, so by the reduced mass the stretch of a bond to one of its atoms is too low, by up to about half where that atom is much the lighter.", "search": "The learned potential PET-MAD relaxed 112 starts, which were made by docking it at random sites. It then tried 96 changes to the lowest. Another learned potential relaxed 144 more starts. DFT relaxed 5 of the proposed structures.", "known_errors": ["Against 9 binding energies of H, O and small molecules on Ru, Rh and Ir, derived from measurements, the mean absolute error was 0.33 eV (29% of the mean size) in rev-vdW-DF2, 0.49 (43%) in r²SCAN+rVV10, 0.33 (29%) in optB88-vdW and 0.29 (25%) in RPBE. In rev-vdW-DF2, all of them were too strong. RPBE's error is mostly that of NH₃ and two alkanes, which it binds too weakly or not at all. In rev-vdW-DF2, 7 differences between them of over 0.2 eV (0.61 on average) were 25% off, and 100% had the right sign. So rev-vdW-DF2 missed our pass mark (0.2 eV and 25%, with differences under 50% off and 85% right in sign). Trends between faces are barely tested. No measured case had a halogen, a precursor or a large ligand, or was on Mo or a compound.", "In all 26 whole reactions that were checked against tabulated enthalpies (of metal halides, carbonyls and RuO₄), all four methods put the way from the gaseous precursor to the film too far uphill, by a mean 1.6 to 1.9 eV a molecule (47% to 57% of the mean size). Their spread doesn't show this error, and how it's shared among the steps is unknown.", "A random 75 early fragments were searched again, about three times as hard and from another seed. In rev-vdW-DF2 that found a state over 0.1 eV lower (3% of a mean formation energy) in 6 of them, by at most 0.8 eV. The larger ones among them had had about 50 to 65 starts on PET-MAD, where later ones have 112."], "formation_energy_eV": {"reaction": "Mo(solid) + 5 CH4(g) → Mo(Cp)* + 7.5 H2(g)", "rev-vdW-DF2": 5.0, "r²SCAN+rVV10": 5.65, "optB88-vdW": 4.93, "RPBE": 6.19, "range": "1.26 eV, 23% of their mean size (0.72 eV without RPBE)", "signs": "agree"}, "in_rev-vdW-DF2": {"bonded": "Mo to 1 Mo and 3 Si", "bonds_to_the_slab_Å": {"Mo1–Si(s)": [2.37, 2.6, 2.89], "Mo1–Mo(s)": [2.5]}, "own_bonds_Å": {"Mo1–C2": 2.38, "Mo1–C4": 2.38, "C2–C4": 1.42, "Mo1–C6": 2.33, "C4–C6": 1.43, "Mo1–C8": 2.33, "C6–C8": 1.43, "Mo1–C10": 2.33, "C2–C10": 1.43, "C8–C10": 1.43}, "bader_charge_e": 0.17, "bader_charges_e": {"Mo1": 0.53, "C2": -0.12, "C4": -0.12, "C6": -0.14, "C8": -0.13, "C10": -0.15}, "work_function_eV": {"clean": 4.45, "with_it": 4.11}, "d_band_centre_of_the_bonded_atoms_when_clean_eV": -0.11, "largest_move_of_a_slab_atom_Å": 0.41, "wavenumbers_cm-1": "43 47 56 137 142 171 322 324 348 576 582 764 769 798 811 817 861 867 983 994 1040 1045 1097 1241 1331 1344 1397 1412 3127 3132 3142 3153 3162", "poses_and_their_eV_above_it_on_the_structures_mesh": [["Mo to 1 Mo and 3 Si", 0.0], ["Mo to 2 Mo and 2 Si; C to 1 Mo", 0.06]], "structure_Å": "Mo1 0.00 0.00 1.74; C2 0.05 0.62 4.04; H3 0.20 1.65 4.33; C4 1.07 -0.35 3.84; H5 2.14 -0.19 3.96; C6 0.44 -1.56 3.40; H7 0.96 -2.50 3.20; C8 -0.97 -1.36 3.37; H9 -1.73 -2.11 3.15; C10 -1.21 0.01 3.73; H11 -2.18 0.49 3.79; Si(s) 0.58 1.17 -0.24; Si(s) -2.02 1.35 0.18; Si(s) 1.34 -1.65 0.25; Mo(s) -1.29 -1.15 -0.07"}, "run_times": ["a search for a fragment's poses with the learned potential PET-MAD (95 atoms): 1,196 s on 16 vCPUs (Intel Xeon).", "relaxations with a learned potential, and not DFT (95 atoms): 10 s on one shared H100.", "rev-vdW-DF2 relaxation of a slab, 6 runs (84 to 95 atoms): 23 to 979 s each on 16 vCPUs (AMD EPYC, Intel Xeon).", "rev-vdW-DF2 single point on a slab, with a search for lower electronic states, 4 runs (84 to 95 atoms): 23 to 449 s each on 16 vCPUs (AMD EPYC).", "r²SCAN+rVV10 single point on a slab, with a search for lower electronic states, 2 runs (84 to 95 atoms): 89 to 494 s each on 16 vCPUs (AMD EPYC, Intel Xeon).", "optB88-vdW single point on a slab, with a search for lower electronic states, 2 runs (84 to 95 atoms): 34 to 172 s each on 16 vCPUs (AMD EPYC, Intel Xeon).", "RPBE single point on a slab, with a search for lower electronic states, 2 runs (84 to 95 atoms): 37 to 119 s each on 16 vCPUs (AMD EPYC, Intel Xeon).", "rev-vdW-DF2 force constants of an adsorbate by finite differences in the DFT code, 2 runs (95 atoms): 441 to 1,312 s each on 16 vCPUs (AMD EPYC, Intel Xeon)."]}